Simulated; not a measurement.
{"formula": "DyCrO4", "space_group": "I4_1/amd", "property": "surface energy and work function", "of": {"face": "(1 1 0)", "termination": "2 O, with DyCr at 0.96 Å beneath it as cut"}, "method": {"name": "r²SCAN on a slab", "program": "our DFT code", "known_error": "In our r²SCAN tests on four faces of Fe and Ni, work functions were 0.25 to 1.0 eV too low, and Fe's mean surface energy matched measurement; other magnets' are untested."}, "notes": ["The slab was started in the crystal's magnetic order, and no other was tried at the face.", "The surface stress is rough: in our test on one face of a metal, it went from 0.8 to 1.9 N/m with the mesh and the thickness.", "The moments are sizes, for each element's outermost atoms, however deep those lie. Each is within a sphere whose radius is about 0.4 of its atom's shortest bond, so a change in that bond at the face changes the value by that alone.", "The cut breaks 12.7 Dy–O (2.30 Å) bonds per nm², for the two new faces together.", "The slab's atoms weren't shaken in DFT, so any distortion that orders the orbitals at the face may have been missed. In our tests with a U on six faces whose ions have a choice of orbitals, shaking lowered two surface energies, by 12 and 23%.", "The slab is bare and stoichiometric. A learned potential (PET-OMat) chose its cut and starting positions, from which r²SCAN relaxed it. A reconstruction may have been missed, and no other thickness was tried.", "The remaining notes are on the crystal's structure and ground state.", "Dy is calculated as trivalent, with its 4f electrons held in the core, so their moment and levels are left out. Its PAW file is pslibrary's, regenerated with an added f projector that was set by agreement with VASP.", "Without a U, r²SCAN can turn an insulating oxide or halide with moments into a metal.", "r²SCAN can give a metal moments that are too large, or that the real one lacks, and can choose the wrong order."], "caution": "Some of these results are doubtful; see the notes after them.", "values": {"surface_energy_J_per_m2": 0.83, "work_function_eV": 5.02, "tensile_surface_stress_averaged_over_directions_N_per_m": 1.4, "outer_atoms_move_out_from_slab_middle_A": {"O": 0.04}, "moment_within_spheres_of_topmost_atoms_μB": {"Cr": 0.4}, "their_moment_within_spheres_in_the_crystal_μB": {"Cr": 0.77}}, "structure": {"origin_choice": 2, "cell": {"a": 7.102, "c": 6.227}, "sites": [["Dy", "4a", 0, 0.75, 0.125], ["Cr", "4b", 0, 0.25, 0.375], ["O", "16h", 0, 0.0674, 0.2003]], "relaxed_in": "r²SCAN", "starting_structure": "a measured one from the Crystallography Open Database", "slab": {"atoms": 48, "thickness_A": 19.9, "surface_cell": {"a": 5.95, "b": 5.95, "gamma": 63.1}}}, "ground_state": {"method": "r²SCAN", "program": "our DFT code", "energy_above_hull_meV_per_atom": 0, "magnetic_order_without_4f_moments": "ferromagnetic", "kind_of_order_is_decided_in_this_method": false}, "notes_on_the_results": {"notes": ["In r²SCAN+U (U = 1 eV on Cr) the crystal has a gap of 0.39 eV. Here it's relaxed and cut without the U, which our slabs keep only for closed shells, or for magnets with a clear gap. The slab's d or f electrons may still have settled in other orbitals than the crystal's, which isn't checked directly.", "The remaining notes are on the crystal's structure and ground state.", "The crystal's relaxation began in space group Imma with 12 atoms in the primitive cell, and ended within 0.03 Å of the higher symmetry of space group I4_1/amd.", "Learned potentials relaxed some other structures of this formula and put them higher, and DFT didn't calculate them, so one may still be lower.", "The magnetic order is undecided, since the lowest states are too close to rank with confidence.", "A distortion to a lower symmetry strains the crystal by up to 0.9% and shifts atoms by up to 0.07 Å, which is averaged out in the structure that is given."]}, "run_times": {"this_property": ["The learned potential PET-OMat, first guess at the structure, which DFT may not use (24 atoms): 10 s on 4 vCPUs (AMD EPYC).", "The learned potential PET-OMat, screening and relaxations of candidate slabs, 4 runs: from 2.5 min (at most 96 atoms, 1 face) to 9.7 min (at most 171 atoms, 4 faces) on 16 vCPUs (AMD EPYC), summing to 24 min.", "Our DFT code, r²SCAN relaxation in a fixed cell, 4 runs (spin-polarised, cell with vacuum): from 3.4 min (48 atoms, 49 k-points, 9 steps) to 11 min (72 atoms, 28 k-points, 8 steps) on 16 vCPUs (AMD EPYC), summing to 24 min.", "Our DFT code, r²SCAN single point, 7 runs (spin-polarised): from 56 s (24 atoms, 700 k-points) to 8.1 min (72 atoms, 50 k-points, cell with vacuum) on 16 vCPUs (AMD EPYC), summing to 24 min.", "Together these used 19 vCPU-hours.", "These runs were for 4 cuts of its faces together."]}}